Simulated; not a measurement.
{"formula": "Mg2TeSe", "space_group": "I-42d", "property": "point defect", "of": {"defect": "Te on Se's site"}, "method": {"name": "r²SCAN+rVV10 supercell at one k-point, searched from several starting structures in PBEsol, corrected for its size, and set against HSE06's band edges", "program": "VASP 6.6.1, with our DFT code for the band edges and the permittivity, and pydefect 0.10.1 for the correction", "known_error": "This sort of defect wasn't checked systematically, but donors' levels deeper than 0.1 eV were 0.4 eV from measured ones on average, and anion vacancies' 0.6 eV, and localised holes were up to 0.8 eV too deep; formation energies were 0.5 eV off for Schottky and Frenkel pairs, nearly all in halides, and a like calculation of neutral oxygen vacancies was 0.8 eV off."}, "notes": ["Charges from +2 to −2 were calculated, in a supercell of 48 atoms whose images lie 11.6 Å apart. There, at one mean-value k-point, away from Γ, VASP relaxed 15 defect structures with PBEsol, and then, with r²SCAN+rVV10, the best at each charge that the defect held. A relaxation stops, often at its first step in the second functional, once it is predicted to gain under 4 meV more in the first or 8 meV in the second, and that gain is counted. One that runs out of steps may have up to 50 meV left. The size correction (after Kumagai and Oba) uses a static permittivity of 7.0 to 7.1 by axis.", "An electron that might trap itself beside it wasn't sought. Only the nearest neighbours are listed, so longer bonds may be left out. HSE06 often makes so wide a gap too narrow, by a few tenths of an eV or, in the widest, by over 2 eV, so levels may lie further from one edge or both than is given, and one just inside the true gap may be missed. The edges' error also passes into the formation energies of charged states, and of those with a shallow or localised carrier.", "The remaining notes are on the crystal's structure and ground state.", "The gap in r²SCAN+rVV10 is typically 20 to 30% too narrow, by our tests.", "With spin–orbit coupling a gap in r²SCAN+rVV10 is usually too narrow, so it needn't be nearer the real one than the gap without."], "caution": "Some of these results are doubtful; see the notes after them.", "structure": {"cell": {"a": 6.189, "c": 12.314}, "sites": [["Mg", "8d", 0.2773, 0.25, 0.125], ["Te", "4a", 0, 0, 0], ["Se", "4b", 0, 0, 0.5]], "relaxed_in": "r²SCAN+rVV10", "starting_structure": "a calculated one from the Alexandria database"}, "values": {"host_band_gap_eV": 3.27, "stable_charges": [1, 0], "transition_levels": [{"charges": "+1/0", "above_valence_band_eV": 0.22, "below_conduction_band_eV": 3.05, "kind": "hole localised at the defect"}], "formation_energy_with_fermi_level_at_valence_band_top_eV": {"+1": -0.23, "0": -0.01, "-1": 3.88}, "formation_energy_with_fermi_level_in_mid_gap_eV": -0.01, "growth_for_these_energies": {"favours_the_defect": "most", "chemical_potentials_from_elements_at_0_K_eV": {"Te": -0.09, "Se": -0.98}, "in_equilibrium_with": ["the phases into which the crystal would decompose, in its place", "solid MgSe from the Materials Project", "solid MgTe from the Materials Project"]}, "unpaired_electrons": {"+1": 1, "0": 0}, "capture_of_a_carrier": {"charge_before": 1, "captures": "electron", "zero_phonon_line_eV": 3.05, "relaxation_energy_eV": 0.39, "mean_phonon_energy_meV": 26, "huang_rhys_factor": 14.9, "classical_barrier_to_nonradiative_capture_eV": 4.49, "emission_peak_if_radiative_eV": 2.66, "emission_width_at_300_K_eV": 0.35}}, "ground_state": {"method": "r²SCAN+rVV10", "program": "our DFT code", "energy_above_hull_meV_per_atom": 22, "magnetic_order": "none"}, "notes_on_the_results": {"notes": ["Aligned by the mean electrostatic potential, HSE06's valence-band top lies 0.29 eV below r²SCAN+rVV10's, and its conduction-band bottom 0.01 eV below r²SCAN+rVV10's, whose gap is 2.98 eV with the supercell's settings. These values leave out spin–orbit coupling, which narrows the ground state's gap by 0.17 eV. Unless it is said below, a deep level stays put while those edges move, so its depth changes by that edge's shift.", "At the level (+1/0) the hole is localised on a pair of Te that were 4.40 Å apart. Its energy is taken from the orbital that it empties, in the distorted cell with that orbital filled, since r²SCAN would spread it out, and moves with the valence-band top from r²SCAN to HSE06.", "At a charge of 0, it has 4 Mg at 2.75 Å, where Se had 4 Mg at 2.58 Å. At a charge of +1 the defect has the localised hole. It is shared by two Te, which close from 4.40 to 4.11 Å and hold 40% and 24% of its orbital.", "These energies put the crystal 22 meV per atom above its competing phases of other formulas, which is within the functional's error, so it is taken as level with them, which narrows the chemical potentials' range or fixes them.", "At a charge of +1 the defect can capture an electron from the conduction-band bottom, which frees 3.05 eV. The atoms then move, by 4.1 amu^½ Å in mass-weighted distance, and give 0.39 eV to phonons, so the emission peaks at 2.66 eV. Of that relaxation, 0.11 eV is the correction for the cell's size, mostly for the ions' polarisation beyond it. The motion and its forces are only those within the cell. By the forces that set off that motion, the phonons' mean energy is 26 meV, and so the Huang–Rhys factor is 15. That makes the band 0.24 eV wide at half its height in the cold, and 0.35 eV at 300 K. The two states' parabolas cross 4.5 eV up, which is the classical barrier to capture without light. Any error in HSE06's gap passes into these energies. Stiff modes rule the phonons' mean energy, so the Huang–Rhys factor is a lower bound. In our tests in GaN, this method's emission peaks were 0.15 to 0.9 eV too low.", "With the Fermi level at the valence-band top, the formation energy is 7.69 eV at a charge of −2. By these runs that charge is never stable, and in a larger cell the defect may not keep it.", "With the Fermi level less than 0.23 eV above the valence-band top its energy is below zero, so it would form until it had pushed the Fermi level back. When neutral it costs about nothing, so it mixes freely with the host.", "The remaining notes are on the crystal's structure and ground state.", "An estimate puts this formula's other structure higher. It rests on a stored DFT result in our DFT code's r²SCAN, shifted by a fit to the scale of our DFT code's r²SCAN+rVV10. Only the shift depends on a structure that a learned potential relaxed."]}, "run_times": {"this_property": ["Our DFT code, r²SCAN single point, 2 runs (8 atoms): 7 s (36 k-points) and 9 s (144 k-points) on 4 vCPUs (AMD EPYC).", "Our DFT code, r²SCAN single point with band energies, 3 runs (8 atoms): from 10 s (36 k-points, bands at 9 k-points) to 12 s (36 k-points, bands at 49 k-points) on 4 vCPUs (AMD EPYC), summing to 33 s.", "Our DFT code, HSE06 single point with band energies (8 atoms, 3×3×3 k-mesh, bands at 2 k-points): 22 s on 16 vCPUs (AMD EPYC).", "Our DFT code, r²SCAN DFPT Γ-point phonons, permittivity and Born charges with their ground state (8 atoms, 36 k-points, further k-points of its own for the field's response): 87 s on 4 vCPUs (AMD EPYC).", "pydefect, finite-size charge corrections, 24 runs: 2 to 5 s each on 4 vCPUs (AMD EPYC), summing to 67 s.", "Its runs, timed or not, include those on the perfect crystal, and any on an element, but not those behind its hull of competing phases."]}}